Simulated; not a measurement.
{"film": "amorphous InGaZnO₄", "defect": "one added H", "series": "Added H atoms in amorphous InGaZnO₄, from site to site", "method": "Plane-wave PAW DFT in our DFT code, at the one k-point (¼, ¼, ¼) and at the film's own fixed lattice. r²SCAN found the structures, with the middle of a smooth cutoff at 330 eV in the searches and then at 540 eV. HSE06, DD-PBE0 and HISS are single points at those structures, at 510 eV. DD-PBE0 has 1/ε∞ = 0.276 of exact exchange, by the film's calculated ε∞, and HISS is a double range-separated hybrid. An even number of electrons was relaxed without spin, and then tested for a lower magnetic state in r²SCAN, but in the hybrids only at saddles with a narrow gap. \"HSE06, relaxed\" is no single point, but has each structure converged again in HSE06. At each charge DFT relaxed starting structures about the site, and for a full shell that stayed there a learned potential proposed more. The lowest form at the site was taken, which needn't be the lowest in the cell. Where hops were searched, it then settled, step by step, into any lower minimum that it reaches with its electrons kept, either over less than 0.2 eV or, if that minimum is no hop away, by a way no higher than its lowest hop. Values are for the settled form unless they say otherwise. H was searched throughout one sphere, of radius 3.5 Å about an O, so its forms lie at different places. At +1 it's a hydroxyl. At −1 it was searched as H⁻ on metal, and separately as a hydroxyl beside two electrons that metals trap within 4.2 Å of the H, and a level takes the lower of those in each method unless it says otherwise. That second search mostly began by drawing two metals together as the O between them made way. It had no learned potential, hops or settling, so how fast its form arises is unknown, and charge 0 wasn't started from it. A formation energy has the Fermi level at the conduction edge, counts O from ½O₂ and H from ½H₂ at rest, and has Kumagai and Oba's correction for a charge's images. A level (q/q′) is the Fermi level at which those charges tie. Levels are counted from the same method's conduction edge in the perfect cell, with its atoms at rest, so a negative one is in the gap and a positive one in the band. That edge is at Γ, from a 2×2×2 mesh. Electrons that spread over more than a quarter of the atoms are the band's, and give no value. Atoms' shares and charges, lengths and harmonic wavenumbers are r²SCAN's. A free energy adds the ideal gas and three modes for each atom that comes or goes, and no other change in the film's vibrations or edges. To see whether the glass itself had relaxed, each full shell's form was undone, with any missing O put back in the best of up to 25 holes. A form one hop away wasn't, and may include such a gain. It's the end of one of the lowest few hops, and others may end lower. In, Ga and Zn count as bonded to O within 2.65, 2.35 and 2.5 Å, and to H within 2.45, 2.2 and 2.25. A bond to O is broken or made if it passes that by 0.15 Å on both sides. Coordinates are in Å from the O, the vacant site, the H or the middle of two H.", "film's_making": "The film is modelled by 8 cubic, periodic and stoichiometric cells of 168 atoms, with no surface and no hydrogen of their own. A learned potential cooled each from a melt, at 10 K/ps from 1,900 to 700 K, at no pressure. r²SCAN relaxed the cells to zero pressure, though a cube keeps a shear stress of about 1 GPa, and aged them: it put a vacancy (neutral, and +2) or a proton at each O, or a hydride beside each metal atom, relaxed, undid that and relaxed again, and kept any form that was over 0.04 eV lower with no O–O or metal–metal bond. A wider search can still find lower ones. A sputtered or ALD film isn't made so, and its structure may differ.", "known_errors": "At 34 sites r²SCAN's search was repeated with twice the effort and another seed. Of their 60 forms, 49 kept their energy within 0.05 eV. Seven came out lower, by up to 0.4 eV (about 30% of r²SCAN's gap), and four higher, by up to 0.75. Forms in five compositions were relaxed again in cells eight times as large, in r²SCAN at the lower cutoff and with no new search. Some bare vacancies then gave their electrons to the band, and fell by 0.4 to 1.5 eV (30% of r²SCAN's gap or more), so the small cell can hold forms that a film wouldn't. They were all three neutral ones whose filled level lay within 0.3 eV of the conduction edge, three of 13 from there to 0.7, and seven of nine at +1 within 0.6, but none of 13 deeper forms. With electrons kept at the defect, 39 levels moved by 0.05 eV (root mean square; 4% of that gap), and 81 formation energies by 0.06, but 20 others, in which more than five atoms move over 0.5 Å, by 0.18 (15%). At the same structures, 16 r²SCAN levels differed in VASP by 0.04 eV, and 40 formation energies by 0.07 (root mean squares; 3 and 5% of the gap). From each method's conduction edge, 29 levels lay on average 0.57 eV higher in r²SCAN than in the RPA with G₀W₀'s edge, and 0.40 higher in HSE06 (19 and 14% of G₀W₀'s gap). DD-PBE0's and HISS's differed from the RPA's by 2 and 5% of it (root mean squares), though their gaps are 17% wider. Those tests were made before the hydroxyl was searched at −1. With about twice the starts its energy stayed within 0.05 eV at 17 of 24 sites, fell at six, by up to 0.3 eV (about 25% of r²SCAN's gap), and rose at one, by 0.4. A site then also starts from the whole cell's other minima, which lowered about one in eight, by a median of 0.3 eV and up to 1.2. Others may be missed by as much. In cells eight times as large, 20 forms with two electrons trapped beside one H were relaxed again too. Five of the nine whose filled level lay over r²SCAN's conduction edge or within 0.3 eV of it gave them to the band, but none of 11 deeper ones. With their electrons kept, their levels moved by 0.05 eV (root mean square; 3% of r²SCAN's gap). With the hydroxyl, 13 r²SCAN levels differed in VASP by 0.02 eV (2% of the gap), and 11 lay on average 0.57 eV over the RPA's, HSE06's 0.36 over, DD-PBE0's 0.04 under and HISS's 0.06 over (19, 12, 1 and 2% of G₀W₀'s gap). The correction for images puts its whole charge at the H, which by a model of two point charges lowers its level by about 0.02 eV.", "lab_check": "We found no measured thermodynamic level or formation energy of this defect in an amorphous film, so those and their trends with composition are unchecked. r²SCAN and HSE06 make H a shallow donor in crystalline ZnO, In₂O₃ and β-Ga₂O₃, as H or muonium is observed to be, while DD-PBE0 and HISS put its (+1/−1) level 0.3 eV under β-Ga₂O₃'s conduction edge. In dense amorphous InGaZnO₄ each method makes the lowest H⁺ stabler than the lowest H⁻ up to the conduction edge, in all eight cells, and in HSE06 no neutral atom was stable at any of 58 sites, as measured carriers and muons imply. A hydroxyl beside two trapped electrons, which was searched after that check, is stabler than the cell's lowest H⁺ at the edge in one of them in DD-PBE0 and HISS, and in none in r²SCAN or HSE06. With no bar set, H⁻'s filled level there (at the 50 or so sites where it stood out from the valence band) was on average 27% shallower in HSE06 than a measured state that grows with H but may be OH's, and 3 to 6% deeper in HISS and DD-PBE0. Five of hydrogen's harmonic wavenumbers in crystalline ZnO and In₂O₃ were 5.3% from measured ones in r²SCAN (root mean square, with the stretches' anharmonicity taken out), which just misses our bar of 5%. HSE06's gap of amorphous InGaZnO₄ is 21% under measured ones, and DD-PBE0's and HISS's are 8 to 9% over.", "cell": {"atoms": "In24 Ga24 Zn24 O96", "side_Å": 12.92, "film's_density_g/cm³": 5.84}, "site": "cell 3, site 151, an O that was chosen at random, apart from its cell's others", "cell's_gap_eV": {"r²SCAN": 1.26, "HSE06": 2.38, "DD-PBE0": 3.33, "HISS": 3.27, "HSE06, relaxed": 2.4}, "calculated_static_permittivity_in_the_correction": 13.1, "charges": [{"charge": "+1", "starting_structures": "64, of which 22 went to another place or bonding", "hydrogen_is": "a hydroxyl", "hydrogen": [{"nearest_O_Å": 0.983, "next_O_Å": 1.86, "between_those_O_Å": 2.82, "nearest_O's_metals": "Ga at 1.95 Å (4 O), In at 2.31 Å (5 O), In at 2.37 Å (5 O)", "Bader_charge_e": 0.61}], "from_the_chosen_site_Å": 3.4, "film's_change": {"furthest_move": "O by 0.47 Å", "bonds_made": "1 Ga–O"}, "atoms_within_3.5_Å_xyz": "H 0.00 0.00 0.00; O -0.70 -0.51 0.47; O 1.09 0.83 -1.26; Ga -1.62 -1.43 -0.97; O -0.08 2.19 1.13; O 2.07 -1.23 0.87; Ga 2.46 -0.34 -0.78; In -1.63 1.09 1.85; In 0.46 -1.55 2.25; In -0.07 2.64 -0.89; O -2.62 -0.15 -1.82; O -0.58 -2.77 -1.56; O -0.68 0.00 3.29; Ga 1.11 1.01 -3.15", "H's_wavenumbers_cm⁻¹": [3395, 1025, 950], "formation_energy_eV": {"r²SCAN": -0.71, "HSE06": -0.51, "DD-PBE0": -0.11, "HISS": -0.15, "HSE06, relaxed": -0.45}, "of_which_the_images'_correction_in_r²SCAN_eV": 0.11, "to_add_for_a_free_energy_eV": {"for its H, against 0.05 bar of H₂": {"100 °C": 0.45, "250 °C": 0.58}}}, {"charge": "0", "searched_without": "any start from the hydroxyl beside trapped electrons, which with one electron may be a form too, and the lowest", "starting_structures": "2, of which 1 trapped their charge elsewhere in the film and 1 gave electrons to the conduction band", "no_form": "r²SCAN found none here, and the hybrids weren't tried."}, {"charge": "−1", "searched_as": "H⁻ on metal", "starting_structures": "45, of which 12 went to another place or bonding and 4 gave electrons to the conduction band", "hydrogen_is": "H on metal", "hydrogen": [{"nearest_O_Å": 2.586, "its_metals": "Zn at 1.71 Å (3 O), In at 1.89 Å (4 O)", "Bader_charge_e": -0.46}], "from_the_chosen_site_Å": 2.7, "film's_change": {"furthest_move": "O by 1.48 Å", "move_over_0.5_Å": "5 O, 2 Zn and 1 In", "bonds_broken": "4 In–O and 2 Zn–O", "bonds_made": "3 In–O, 1 Ga–O and 2 Zn–O"}, "atoms_within_3.5_Å_xyz": "H 0.00 0.00 0.00; Zn -0.81 -1.43 0.48; In 1.49 0.99 -0.61; O -0.97 1.33 -2.00; Zn 1.31 -0.23 2.34; O 0.31 -1.83 1.97; O -2.55 -0.60 0.70; O 2.62 0.04 0.87; In -2.60 1.04 -0.61; O 0.47 2.86 -0.28; O 2.29 -0.52 -1.85; O -0.19 -1.75 -2.64; O 0.84 1.74 2.66; Ga -1.10 -0.16 -3.10; O -1.46 -3.02 -0.51; O -2.71 -0.66 -1.97; Zn -0.60 2.93 1.74", "H's_wavenumbers_cm⁻¹": [1581, 808, 534], "highest_filled_Kohn–Sham_level_with_over_8%_on_H,_where_near_or_over_the_valence_edge_eV": {"HSE06": -2.42, "DD-PBE0": -3.36, "HISS": -3.29, "HSE06, relaxed": -2.48}, "formation_energy_eV": {"r²SCAN": 0.84, "HSE06": 0.61, "DD-PBE0": 0.18, "HISS": 0.14, "HSE06, relaxed": 0.59}, "of_which_the_images'_correction_in_r²SCAN_eV": 0.14, "a_lower_form_one_hop_away": {"hop": "H moves among the metals", "barrier_in_r²SCAN_eV": 0.36, "formation_energy_eV": {"r²SCAN": 0.63, "HSE06": 0.48, "DD-PBE0": 0.06, "HISS": 0.1, "HSE06, relaxed": 0.47}}}, {"charge": "−1", "searched_as": "a hydroxyl beside two trapped electrons", "starting_structures": "100, of which 36 gave electrons to the conduction band, 24 went to another place or bonding and 4 trapped their charge elsewhere in the film", "hydrogen_is": "a hydroxyl", "hydrogen": [{"nearest_O_Å": 0.973, "next_O_Å": 2.18, "between_those_O_Å": 2.79, "nearest_O's_metals": "Ga at 2.15 Å (3 O), In at 2.30 Å (5 O), In at 2.40 Å (6 O)", "Bader_charge_e": 0.58}], "trapped_electrons": {"of_the_highest_filled_level": "Ga with 3 O has 20% (and gains 0.78 e), Zn with 3 O has 15% (and gains 0.40 e)", "closest_of_those_metals": "Ga–Zn at 2.43 Å, against 3.02 in the perfect film"}, "from_the_chosen_site_Å": 3.37, "film's_change": {"furthest_move": "O by 2.10 Å", "move_over_0.5_Å": "1 O and 1 Zn", "bonds_broken": "1 In–O, 1 Ga–O and 1 Zn–O", "bonds_made": "1 Ga–O and 2 Zn–O"}, "atoms_within_3.5_Å_xyz": "H 0.00 0.00 0.00; O 0.46 -0.42 0.75; O 0.67 1.95 -0.71; O -1.70 0.71 -1.58; In 2.00 1.29 0.80; Ga -1.04 -0.52 2.29; Ga -0.01 1.32 -2.31; O -1.15 -2.06 -1.28; In 0.17 -2.74 0.24; Ga -2.54 -0.84 -1.16; O 0.87 -0.09 -3.06; O -1.29 -2.36 1.83; O 0.70 2.68 1.97", "H's_wavenumbers_cm⁻¹": [3625, 925, 766], "trapped_electrons'_Kohn–Sham_level_eV": {"r²SCAN": -0.86, "HSE06": -1.62, "DD-PBE0": -2.51, "HISS": -2.27, "HSE06, relaxed": -1.66}, "formation_energy_eV": {"r²SCAN": 0.47, "HSE06": 0.34, "DD-PBE0": -0.06, "HISS": 0.04, "HSE06, relaxed": 0.3}, "of_which_the_images'_correction_in_r²SCAN_eV": 0.07, "to_add_for_a_free_energy_eV": {"for its H, against 0.05 bar of H₂": {"100 °C": 0.45}}, "relaxed_at_+1,_in_r²SCAN_at_the_lower_cutoff": {"over_the_form_given_at_+1_eV": 0.19, "film's_furthest_atom_from_its_first_place_Å": 0.47}}], "level_(+1/−1)_from_the_conduction_edge_eV": {"r²SCAN": 0.59, "HSE06": 0.42, "DD-PBE0": 0.02, "HISS": 0.1, "HSE06, relaxed": 0.37}, "that_level_with_each_form_at_−1_eV": {"searched as H⁻ on metal": {"r²SCAN": 0.77, "HSE06": 0.56, "DD-PBE0": 0.15, "HISS": 0.15, "HSE06, relaxed": 0.52}, "searched as a hydroxyl beside two trapped electrons": {"r²SCAN": 0.59, "HSE06": 0.42, "DD-PBE0": 0.02, "HISS": 0.1, "HSE06, relaxed": 0.37}}, "that_level_with_the_lower_forms_one_hop_away_eV": {"r²SCAN": 0.59, "HSE06": 0.42, "DD-PBE0": 0.02, "HISS": 0.1, "HSE06, relaxed": 0.37}, "stable_charge_at_the_conduction_edge,_before_any_hop": {"r²SCAN": "+1", "HSE06": "+1", "DD-PBE0": "+1", "HISS": "+1", "HSE06, relaxed": "+1"}, "those_methods_agree_on_it": true, "notes": ["In the first form at −1, the film doesn't go back once the defect is undone, but in r²SCAN stays 0.34 eV over where it began."], "note_on_the_runs": "A run of rough relaxations has up to four, with the time of all and the steps of the longest.", "run_times": ["rough r²SCAN relaxations of a search, in our DFT code, 49 runs (168 to 169 atoms): 67 to 3,878 s each on 4 vCPUs (AMD EPYC, Intel Xeon).", "relaxations with a learned potential, and not DFT, 2 runs (169 atoms): 7 s each on one shared H100.", "rough r²SCAN relaxations of a search, in our DFT code, 13 runs (168 to 169 atoms): 33 to 333 s each on 8 vCPUs (AMD EPYC, Intel Xeon).", "r²SCAN relaxation and single point, in our DFT code, 6 runs (168 to 169 atoms): 166 to 244 s each on 8 vCPUs (AMD EPYC).", "single points in HSE06, DD-PBE0, HISS, with the search for lower states, in our DFT code, 3 runs (168 to 169 atoms): 38 to 47 s each on one H200.", "HSE06 relaxation and single point, in our DFT code, 3 runs (168 to 169 atoms): 22 to 26 s each on one H200.", "r²SCAN force constants by finite differences, in our DFT code, 3 runs (169 atoms): 214 to 517 s each on 8 vCPUs (AMD EPYC).", "the molecule H₂ in each method, in our DFT code (2 atoms): 114 s on 8 vCPUs (AMD EPYC).", "single points in HSE06, DD-PBE0, HISS, with the search for lower states, in our DFT code (169 atoms): 44 s on one H100.", "HSE06 relaxation and single point, in our DFT code (169 atoms): 30 s on one H100.", "single points in r²SCAN, HSE06, DD-PBE0, HISS, with the search for lower states, in our DFT code (168 atoms): 125 s on one H200.", "single points in HSE06, with the search for lower states, in our DFT code (168 atoms): 37 s on one H200."]}